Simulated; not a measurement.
{"formula": "DySI", "space_group": "Pmmn", "property": "Bader charges", "method": {"name": "r²SCAN+rVV10, with Bader's analysis of the density", "program": "our DFT code", "known_error": "In our tests on ten compounds of lanthanides with 4f in the core, our DFT code's charge on the lanthanide was 0.03 to 0.08 e higher than VASP's, and no other element's differed by more."}, "notes": ["A Bader charge is not an oxidation state: in a salt it's usually smaller, and in an alloy it also counts how the atoms share the space.", "Our own script averages the atoms' charges, and gives any maximum of the density on a bond between two like atoms of a non-metal or metalloid to those atoms.", "The values leave out spin–orbit coupling.", "The remaining notes are on the crystal's structure and ground state.", "Dy is calculated as trivalent, with its 4f electrons held in the core, so their moment and levels are left out. Its PAW file is pslibrary's, regenerated with an added f projector that was set by agreement with VASP.", "The gap in r²SCAN+rVV10 is usually too narrow, but the 4f levels that are left out, above all Pr's and Tb's, can really lie inside a wide gap, and make the real one narrower still.", "With spin–orbit coupling a gap in r²SCAN+rVV10 is usually too narrow, so it needn't be nearer the real one than the gap without.", "The ground state's values with spin–orbit coupling are our DFT code's without it, plus the changes that VASP finds in r²SCAN, since our DFT code can't add it with our PAW files that hold 4f electrons in the core."], "caution": "The crystal's structure or ground state is in some doubt; see the notes after the results.", "values": {"mean_charges_e": {"Dy": 1.95, "S": -1.31, "I": -0.64}, "mean_basin_volumes_Å3": {"Dy": 16.2, "S": 32.0, "I": 52.9}}, "structure": {"origin_choice": 2, "cell": {"a": 4.158, "b": 5.33, "c": 9.15}, "sites": [["Dy", "2a", 0.25, 0.25, 0.1219], ["S", "2b", 0.25, 0.75, 0.0717], ["I", "2b", 0.25, 0.75, 0.6379]], "relaxed_in": "r²SCAN+rVV10", "starting_structure": "a calculated one from the Materials Project"}, "ground_state": {"method": "r²SCAN+rVV10", "program": "our DFT code", "energy_above_hull_meV_per_atom": 0, "magnetic_order_without_4f_moments": "none"}, "notes_on_the_results": {"notes": ["The remaining notes are on the crystal's structure and ground state.", "The ground state's band edges weren't searched for again with spin–orbit coupling, so its gap with that may be too wide."]}, "run_times": {"this_property": ["Our DFT code, r²SCAN+rVV10 single point with Bader charges (6 atoms, 180 k-points): 17 s on 4 vCPUs (AMD EPYC)."]}}